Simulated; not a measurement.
{"formula": "InSiTe3", "space_group": "P-31m", "property": "quasiparticle band gap", "method": {"name": "G₀W₀ from r²SCAN, without phonons or spin–orbit coupling, but for the values that name the coupling", "program": "dft", "known_error": "In our tests on 16 semiconductors with heavy atoms, none an oxide, G₀W₀ from r²SCAN missed the measured band gap by 0.2 eV on average without spin–orbit coupling, and by 0.13 with it."}, "notes": ["Those differ slightly, which adds to the error of any difference between the runs, and can by itself fail a check.", "For the gap with spin–orbit coupling, each band edge is moved as the coupling moves it in r²SCAN.", "The DFT code gives the quasiparticle levels, and our own scripts extrapolate them in plane waves and k-points and interpolate them onto a denser mesh of k-points.", "Coordinates of k are in the reciprocal axes of the conventional cell."], "structure": {"cell": {"a": 7.076, "c": 7.212}, "sites": [["In", "2c", "1/3", "2/3", 0], ["Si", "2e", 0, 0, 0.1602], ["Te", "6k", 0.3389, 0, 0.2627]], "relaxed_in": "r²SCAN+rVV10", "starting_structure": "a calculated one from the Materials Project"}, "values": {"band_gap_eV": 1.07, "gap_type": "indirect", "valence_top_at": "near k = (0.33, 0.33, 0.03)", "conduction_bottom_at": "near k = (0.63, −0.25, 0.33)", "least_direct_gap_eV": 1.34, "least_direct_gap_at": "near k = (0.64, −0.28, 0.27)", "numerical_error_eV": 0.06, "quasiparticle_weight_at_valence_top": 0.76, "quasiparticle_weight_at_conduction_bottom": 0.78, "gap_between_the_same_states_in_r²SCAN_eV": 0.66, "gap_between_the_same_states_with_bare_exchange_eV": 5.0, "band_gap_with_spin_orbit_eV": 0.95, "valence_top_with_spin_orbit_at": "A", "least_direct_gap_with_spin_orbit_eV": 1.32}, "ground_state": {"method": "r²SCAN+rVV10", "program": "dft", "energy_above_hull_meV_per_atom": 0, "band_gap_eV": 0.65, "band_gap_with_spin_orbit_eV": 0.55, "magnetic_order": "none"}, "notes_on_the_results": {"notes": ["G₀W₀ starts from r²SCAN without rVV10, whose gap on this structure is 0.66 eV.", "On 64 k-points, with the screening and the empty bands cut off at 100 eV, G₀W₀'s gap is an unconverged 1.01 eV. Extrapolating the mesh, from 27 and 64 points, changes that by +0.01 eV. Extrapolating the basis, by runs with harder PAW files and cutoffs of up to 260 eV on a coarser mesh, and by a remainder that is fitted to higher cutoffs in small cells, changes it by +0.05 eV. An edge lies between the mesh's points, where the correction is interpolated. The numerical error is about ±0.06 eV, mostly from the basis."]}, "run_times": {"this_property": ["G₀W₀@r²SCAN quasiparticle energies with their ground state (10 atoms, 3×3×3 k-mesh, 775 bands, 100 eV screening cutoff): 17 s on 16 vCPUs (AMD EPYC).", "G₀W₀@r²SCAN quasiparticle energies with their ground state (10 atoms, 4×4×4 k-mesh, 775 bands, 100 eV screening cutoff): 23 s on 60 vCPUs (Intel Xeon).", "G₀W₀@r²SCAN quasiparticle energies with their ground state (10 atoms, 3 k-points, 775 bands, 100 eV screening cutoff): 16 s on 4 vCPUs (AMD EPYC).", "G₀W₀@r²SCAN quasiparticle energies with their ground state, 2 runs (10 atoms, 3 k-points): 2.5 min (837 bands, 105 eV screening cutoff) and 11 min (1,578 bands, 165 eV screening cutoff) on 4 vCPUs (AMD EPYC).", "G₀W₀@r²SCAN quasiparticle energies with their ground state (10 atoms, 3 k-points, 3,051 bands, 260 eV screening cutoff): 7.6 min on 16 vCPUs (AMD EPYC).", "r²SCAN+rVV10 single point with band energies, 2 runs (10 atoms, 81 k-points): 8 s (bands at 3 k-points) and 9 s (bands at 6 k-points) on 4 vCPUs (AMD EPYC).", "r²SCAN single point, 2 runs (10 atoms): 5 s (4×4×4 k-mesh) and 7 s (150 k-points) on 4 vCPUs (AMD EPYC).", "r²SCAN single point with band energies (10 atoms, 81 k-points, bands at 66 k-points): 5 s on 16 vCPUs (AMD EPYC).", "r²SCAN single point with band energies, 4 runs (10 atoms, 81 k-points): from 7 s (bands at 21 k-points) to 15 s (bands at 2 k-points) on 4 vCPUs (AMD EPYC), summing to 38 s.", "r²SCAN+SOC single point with band energies (10 atoms, 4×4×4 k-mesh, with a search for the band edges over many further k-points): 11 s on 16 vCPUs (Intel Xeon).", "Together these used 3.5 vCPU-hours."]}}